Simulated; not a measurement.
{"title": "Diffusion of Na through Al, by vacancies", "series": ["Guests in Al, on the host's site", "Na in elemental metals, on the host's site"], "method": "Plane-wave PAW DFT in our DFT code, in a neutral periodic cell of the ideal crystal, of fixed size, at 0 K, with no zero-point energy or spin–orbit coupling. The learned potential PET-MAD-S 1.6 proposed starting structures, and gives none of the values. r²SCAN relaxed them with quicker settings: a 2×2×2 k-mesh, a smearing of 0.2 eV, coarser grids, larger cores for a host's late metals, and plane waves that fade out around 390 eV. r²SCAN's energies are single points at those structures, on a 9×9×9 mesh (interpolated from a coarser one) with that cutoff at 390 eV and a search for lower electronic and magnetic states, and are extrapolated from a smearing of 0.1 eV to none. PBEsol, RPBE and optB86b-vdW gave single points on the coarse mesh, with spin only where r²SCAN has moments and with those structures stretched to each one's own lattice, and take r²SCAN's correction for the mesh.", "search": "The potential found 3 forms and tried 18 paths between them. r²SCAN then made 4 relaxations, screened the saddles that could matter by single points, and made 3 climbing-image elastic bands, from bent starts. No saddle's vibrations were calculated. The search allows one vacancy, within 5.1 Å of the guest, and at most one host atom on a wrong site, so it leaves out clusters of vacancies. This is diffusion through the perfect lattice, while in a real film grain boundaries are often much faster.", "definitions": "The migration barrier is the highest saddle of the lowest path found on which the guest can travel without end, over the defect's lowest form. The pair has to travel as a whole, so the vacancy must also get round the guest, or leave it and come back. A binding energy is positive where the two attract. The activation energies are the highest saddle over the lone guest on its site, with and without the cost of making the vacancy, and hold at low temperature while few guests are paired. But where a vacancy costs less than the binding energy, most guests on these sites are paired in equilibrium, so the one with equilibrium vacancies counts from the pair, and equals the migration barrier. Clusters aren't allowed for. A guest that prefers another sort of site has to pay that difference too. A removed host atom joins the host. A relaxation volume is by how much the defect would swell a free crystal, and directions are on the conventional cell's three axes.", "known_errors": "Against measurements, the main method's activation energies were 7% off on average (0.23 eV, and at worst 32% too low, for Pt in Pt) for self-diffusion in 9 metals, and 6% off on average (0.22 eV, and at worst 17% too high, for Al in Zr) for 14 solutes in Ni, W, Ti and Zr. Differences between guests in one host were off by 0.28 eV, which is 74% of their mean size, and 10 of the 11 over 0.3 eV had the right sign. That misses our mark for the differences. The barrier wasn't checked apart from the other terms. In tests, a final mesh 1.6 times as dense moved 9 barriers by 0.01 eV on average (0.4% of their size, and 0.03 eV at most), and 21 vacancies' formation energies by 0.03 eV on average (1.4% of their size, and 0.13 eV at most). Cells of twice the size moved 14 barriers by 0.09 eV on average (3.0% of their size, and 0.39 eV at most), and 12 vacancies' formation energies by 0.07 eV on average (2.3% of their size, and 0.29 eV at most). VASP in our DFT code's place moved 7 barriers by 0.01 eV on average (0.3% of their size, and 0.02 eV at most), and 4 vacancies' formation energies by 0.01 eV on average (0.3% of their size, and 0.02 eV at most). The search can miss a lower path or form. Of 53 routes that a test searched again, twice as hard and with other potentials, 4 ended with a saddle or a resting form over 0.1 eV lower, and 2 with one that much higher, by up to 23% of the barrier. Binding energies are less sure in proportion. The denser mesh moved 7 of them by 0.03 eV on average (9% of their size, and 0.06 eV at most), and the larger cells moved 10 by 0.04 eV (10%, and 0.14 eV at most).", "host": {"name": "Al", "structure": "face-centred cubic", "space_group": "Fm-3m (225)", "r²SCAN lattice constants, Å": [3.995, 3.995, 3.995], "r²SCAN bulk modulus, GPa": 91, "supercell": "108 sites, at least 11.98 Å from their images"}, "values": {"migration barrier, eV": {"r²SCAN": 0.73, "PBEsol": 0.6, "RPBE": 0.57, "optB86b-vdW": 0.52}, "vacancy's formation energy, eV": {"r²SCAN": 0.73, "PBEsol": 0.69, "RPBE": 0.55, "optB86b-vdW": 0.52}, "activation energy with equilibrium vacancies, eV": {"r²SCAN": 1.32, "PBEsol": 1.22, "RPBE": 1.04, "optB86b-vdW": 1.01}, "binding energy of the lowest pair, eV": {"r²SCAN": 0.14, "PBEsol": 0.08, "RPBE": 0.08, "optB86b-vdW": 0.03}, "activation energy at a fixed concentration of vacancies, eV": {"r²SCAN": 0.59, "PBEsol": 0.52, "RPBE": 0.49, "optB86b-vdW": 0.48}, "r²SCAN binding energy of a pair 4.89 Å apart, partly with the quicker settings, eV": -0.01, "the path's highest hop that moves the guest": {"in which": "the guest moves 2.16 Å", "its top over the lowest pair, eV": {"r²SCAN": 0.23, "PBEsol": 0.21, "RPBE": 0.19, "optB86b-vdW": 0.2}}, "directions": "That barrier is for travel in all three dimensions.", "agreement": "r²SCAN, PBEsol, RPBE and optB86b-vdW put the migration barrier from 0.52 to 0.73 eV, a spread of 29% of r²SCAN's value."}, "rates": {"about": "Each is log₁₀ of a rate in s⁻¹, as ν exp(−E/kT) with that functional's energy. ν is 4.2 THz, the frequency in a sine-shaped well of the limiting hop's r²SCAN height, length and mass. That leaves out the entropy and the number of equivalent hops, which can add two or more decades, and an error of 0.1 eV is 0.75 decades at 400 °C.", "one pair's passages over the highest saddle": {"100 °C": {"r²SCAN": 2.8, "PBEsol": 4.5, "RPBE": 4.9, "optB86b-vdW": 5.6}, "400 °C": {"r²SCAN": 7.2, "PBEsol": 8.1, "RPBE": 8.3, "optB86b-vdW": 8.7}, "800 °C": {"r²SCAN": 9.2, "PBEsol": 9.8, "RPBE": 9.9, "optB86b-vdW": 10.2}}, "one guest atom's, with equilibrium vacancies": {"100 °C": {"r²SCAN": -5.2, "PBEsol": -3.8, "RPBE": -1.4, "optB86b-vdW": -1.0}, "400 °C": {"r²SCAN": 2.7, "PBEsol": 3.5, "RPBE": 4.9, "optB86b-vdW": 5.1}, "800 °C": {"r²SCAN": 6.4, "PBEsol": 6.9, "RPBE": 7.7, "optB86b-vdW": 7.9}}}, "the lowest form, in r²SCAN": {"form": "The guest is on a site of Al, 0.33 Å from its centre. Empty site: Al (2.5 Å from the guest).", "guest's nearest atoms' distances, Å": {"Al": [2.83, 2.83, 2.83, 2.84, 2.91, 2.91, 3.02, 3.02, 3.02, 3.02, 3.14]}, "guest's moment, μB": 0.0, "relaxation volume, Å³": 6.5, "atoms around the guest (x y z from it, Å)": "Al 1.85 -2.13 -0.27; Al 1.85 2.13 -0.27; Al -0.27 -2.13 1.85; Al -0.27 2.13 1.85; Al 1.81 0.00 -2.28; Al -2.28 0.00 1.81; Al -2.25 2.01 -0.22; Al -0.22 2.01 -2.25; Al -2.25 -2.01 -0.22; Al -0.22 -2.01 -2.25; Al -2.22 0.00 -2.22"}, "the highest saddle, in r²SCAN": {"on a hop in which": "an atom of Al moves 2.72 Å", "that atom's nearest atoms' distances, Å": {"Al": [2.58, 2.59, 2.6, 2.61, 3.04, 3.1, 3.12, 3.13]}, "guest's nearest atoms' distances, Å": {"Al": [2.83, 2.84, 2.85, 2.85, 2.92, 2.92, 3.0, 3.0, 3.01, 3.02, 3.11, 3.42]}, "guest's moment, μB": 0.0, "relaxation volume, Å³": 10.0, "atoms around the guest (x y z from it, Å)": "Al 2.10 1.90 -0.21; Al -2.14 -0.26 1.85; Al 2.15 -0.38 1.83; Al -2.13 1.88 -0.26; Al -0.01 -2.29 1.81; Al 0.00 1.84 -2.26; Al 2.01 -0.17 -2.23; Al -2.02 -2.21 -0.21; Al 2.01 -2.23 -0.23; Al -2.02 -0.18 -2.24; Al -0.01 -2.18 -2.21; Al 1.04 1.78 2.73"}, "path": {"about": "Energies here are r²SCAN's with the quicker settings, over form A, which is the lowest with the final ones. These hops can be repeated without end, and each round advances the guest by 1.41 Å along [0 1 -1] on average.", "forms": {"A": {"energy, eV": 0.0, "form": "The guest is on a site of Al, 0.33 Å from its centre. Empty site: Al (2.5 Å from the guest)."}, "B": {"energy, eV": 0.15, "form": "The guest is on a site of Al, 0.02 Å from its centre. Empty site: Al (4.9 Å from the guest)."}}, "hops": [{"from": "A", "to": "B", "in which": "an atom of Al moves 2.72 Å", "top, eV": 0.72}, {"from": "B", "to": "A", "in which": "an atom of Al moves 2.72 Å", "top, eV": 0.72}, {"from": "A", "to": "A", "in which": "the guest moves 2.16 Å", "top, eV": 0.22}]}, "run_times": ["r²SCAN relaxation of the perfect supercell, in our DFT code (108 atoms): 19 s on 16 vCPUs (AMD EPYC).", "r²SCAN single points at the full cutoff, on the fine mesh with a search for lower electronic states, and on the coarse mesh, in our DFT code, 7 runs (107 to 108 atoms): 16 to 22 s each on one H100.", "single points in PBEsol, RPBE, optB86b-vdW, in our DFT code, 4 runs (107 to 108 atoms): 7 to 15 s each on one H100.", "relaxations of a reference crystal or molecule in each functional, in our DFT code, 4 runs (1 to 2 atoms): 5 to 22 s each on 8 vCPUs (AMD EPYC, Intel Xeon).", "a search for forms and paths with the learned potential PET-MAD-S 1.6, which only proposes structures (107 atoms): 221 s on 8 vCPUs (AMD EPYC).", "a stretch of the search for the lowest path, which is many r²SCAN relaxations and elastic bands, in our DFT code (107 atoms): 27 s on one H100.", "a search for single sites' forms with the learned potential PET-MAD-S 1.6, which only proposes structures, 2 runs (107 to 108 atoms): 95 to 176 s each on 4 vCPUs (AMD EPYC).", "r²SCAN relaxations of one site, in our DFT code, 2 runs (107 to 108 atoms): 16 to 23 s each on 8 vCPUs (AMD EPYC, AMD EPYC 9755)."]}